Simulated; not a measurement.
{"material": "amorphous Al₁₁Te₈₉ oxide", "family": "optical oxide films and glasses", "design": {"base": "Te", "second": "Al", "second_percent": 11, "third": null, "third_percent": 0, "fourth": null, "fourth_percent": 0}, "nominal_atomic_percent": {"Al": 3.74, "O": 66.04, "Te": 30.22}, "method": "One cell of this glass, which learned potentials quenched from the melt and DFT then relaxed. One cell's values scatter about the glass's. Springs kept the hot anions from pairing. So fast a quench leaves more disorder than a real glass has, and the composition may really crystallise or unmix. VASP then calculated the cells in r²SCAN+rVV10 at one k-point, without spin. A cell counts as relaxed if no force is over 0.15 eV/Å. A learned potential proposes how the ions follow a strain or a field, and directions in which it slides are pinned. That can leave one cell's modulus a fifth too high. The moduli are Voigt's averages, an upper bound. Neighbours are counted within 1.32 times the cation's usual distance to its three nearest anions, and their means are over the cations. The mean bond length averages each kind of bond's median. The formation energy is from the elements' crystals and molecules, whose runs had their own cutoff and k-meshes, with no correction. The electrons' responses are plain r²SCAN's. The spectrum is of independent electrons on a finer mesh, with the empty bands raised by HSE06's shift. Tauc's line is fitted where α is 30,000 to 200,000 per cm, and no gap is given where it ends well below the cells' lowest transitions. The index is at 633 nm, from ε∞ in a finite field, with that spectrum's dispersion.", "check_against_measurements": {"summary": "Against measurements on dense films and bulk glasses of oxides and oxynitrides, this method's mean error, and its root-mean-square error in a change, were: density 1% low and 5% (45 cases); Young's modulus 18% low and 21% (29 cases); index 1% high and 3% (34 cases); dielectric constant κ 3% low and 37% (76 cases); Tauc gap 13% low and 23% (31 cases, and 1 with no value). Over amorphous materials of all sorts, they were 1% high and 2% for 50 bond lengths, and 1% high and 13% for 53 coordination numbers. No formation energy or thermal conductivity was compared.", "properties": {"density": {"bar": "met", "least_change_taken_as_resolved": "12%"}, "Young's modulus": {"bar": "missed, with an error in a change of 21% (23% among films), against a bar of 11% and 64% for predicting no change", "least_change_taken_as_resolved": "26%"}, "refractive index": {"bar": "missed, with an error in a change of 4.1% among films, against a bar of 3.5% and 19% for predicting no change", "least_change_taken_as_resolved": "7%"}, "dielectric constant κ": {"bar": "missed, with an error in a change of 37% (45% among films), against a bar of 15% and 90% for predicting no change", "least_change_taken_as_resolved": "57%"}, "Tauc gap": {"bar": "missed, with an error in a change of 23%, against a bar of 9% and 39% for predicting no change", "least_change_taken_as_resolved": "26%"}, "mean bond length": {"bar": "missed, with an error in a change of 2.7% among films, against a bar of 2% and 22% for predicting no change", "least_change_taken_as_resolved": "4%"}, "mean coordination number": {"bar": "missed, with an error in a change of 13% (15% among films), against a bar of 10% and 69% for predicting no change", "least_change_taken_as_resolved": "17%"}}}, "atoms_in_the_cell": {"Al": 4, "O": 68, "Te": 31}, "density_g_per_cm3": 5.367, "youngs_modulus_gpa": 52.273, "mean_coordination": 4.143, "mean_bond_length_angstrom": 1.934, "formation_energy_ev_per_atom": -1.303, "static_dielectric_constant": 20.336, "refractive_index": 2.148, "tauc_gap_ev": 3.377, "bulk_modulus_gpa": 34.95, "shear_modulus_gpa": 20.897, "electronic_dielectric_constant": 4.346, "hse06_gap_between_levels_at_gamma_ev": 3.764, "failures": [], "structure_from_the_learned_potential": {"cubic_cell_side_angstrom": 11.475, "positions_angstrom": {"Al": [[9.035, 4.026, 1.959], [1.358, 4.124, 7.328], [6.709, 8.81, 5.985], [5.112, 9.69, 3.771]], "O": [[6.884, 1.49, 9.622], [2.318, 1.018, 2.062], [1.822, 8.392, 4.344], [2.789, 4.407, 8.382], [7.738, 4.777, 1.108], [8.398, 8.505, 5.443], [7.782, 7.342, 1.084], [9.882, 10.463, 6.842], [2.754, 8.786, 10.161], [1.036, 6.139, 10.934], [4.84, 5.305, 5.301], [3.295, 5.399, 2.56], [7.353, 3.354, 8.018], [8.125, 9.973, 2.949], [0.079, 10.496, 10.84], [11.441, 7.667, 2.288], [6.095, 6.155, 3.063], [7.217, 0.671, 0.811], [0.539, 2.53, 7.474], [10.763, 10.12, 4.09], [4.798, 0.618, 11.426], [10.287, 5.154, 2.377], [11.061, 2.797, 4.66], [9.347, 2.711, 0.821], [5.51, 5.258, 7.876], [7.413, 8.239, 9.632], [3.401, 1.9, 7.506], [6.261, 1.149, 6.882], [2.12, 2.155, 9.961], [10.974, 7.842, 5.768], [11.388, 0.323, 8.329], [0.36, 5.552, 6.979], [6.955, 5.703, 9.975], [7.635, 4.991, 5.711], [9.485, 8.041, 8.077], [10.114, 9.613, 1.453], [3.972, 2.962, 3.51], [8.786, 10.66, 9.443], [7.025, 7.33, 7.146], [5.276, 10.719, 2.265], [4.543, 8.422, 2.552], [3.659, 10.41, 4.52], [6.774, 1.176, 3.5], [3.466, 4.696, 11.122], [0.499, 5.828, 4.331], [1.336, 10.039, 1.541], [2.263, 3.983, 5.755], [6.32, 9.868, 7.381], [0.007, 1.223, 0.896], [9.562, 2.599, 9.01], [0.356, 4.257, 9.157], [9.822, 8.237, 10.758], [3.306, 7.202, 0.607], [5.403, 3.973, 1.45], [1.23, 3.533, 2.617], [3.77, 9.297, 7.479], [5.564, 8.71, 11.349], [5.451, 8.167, 4.865], [1.247, 10.556, 6.175], [9.414, 0.834, 2.782], [6.434, 10.359, 4.85], [8.762, 2.199, 5.982], [8.549, 3.486, 3.554], [1.915, 1.469, 4.779], [1.358, 7.931, 7.923], [9.904, 5.06, 10.882], [4.682, 11.403, 8.968], [9.219, 5.249, 8.471]], "Te": [[8.334, 4.168, 9.819], [6.11, 6.988, 8.81], [4.922, 11.097, 7.058], [2.842, 6.319, 10.393], [6.084, 4.242, 6.389], [1.586, 0.191, 0.475], [10.891, 5.913, 9.493], [7.921, 1.508, 7.816], [6.224, 5.819, 1.143], [0.655, 1.875, 3.255], [9.206, 7.123, 6.472], [8.053, 11.439, 4.184], [3.989, 9.026, 0.783], [2.21, 9.515, 8.5], [1.186, 6.94, 5.879], [3.408, 2.572, 5.32], [9.401, 0.841, 0.907], [10.225, 9.784, 8.733], [9.78, 8.798, 3.239], [9.463, 3.785, 5.155], [3.646, 2.877, 9.113], [11.216, 0.3, 6.405], [0.079, 8.826, 0.394], [1.79, 10.238, 4.208], [0.036, 2.26, 9.314], [4.446, 6.636, 3.984], [3.507, 3.731, 1.724], [0.563, 5.775, 2.443], [5.636, 1.046, 1.865], [7.986, 8.768, 11.361], [6.136, 11.363, 10.295]]}}, "structure_relaxed_by_dft": {"cubic_cell_side_angstrom": 11.681, "positions_angstrom": {"Al": [[9.242, 4.161, 2.11], [1.575, 4.122, 7.278], [6.835, 8.971, 6.003], [5.145, 9.919, 3.859]], "O": [[7.062, 1.487, 9.826], [2.24, 1.033, 2.065], [1.902, 8.561, 4.581], [2.79, 4.4, 8.551], [7.865, 4.878, 1.365], [8.548, 8.63, 5.521], [7.975, 7.398, 0.893], [10.041, 10.499, 6.934], [2.668, 8.928, 10.329], [0.976, 6.383, 11.194], [5.17, 5.445, 5.198], [3.397, 5.509, 2.722], [7.512, 3.381, 8.16], [8.299, 10.099, 3.005], [11.667, 10.691, 11.027], [0.007, 7.85, 2.411], [6.162, 6.531, 2.943], [7.309, 0.677, 0.825], [0.51, 2.756, 7.641], [10.957, 10.229, 4.132], [4.933, 0.595, 11.632], [10.488, 5.344, 2.412], [11.344, 2.865, 4.84], [9.532, 2.831, 0.974], [5.609, 5.38, 7.848], [7.388, 8.417, 9.775], [3.572, 1.929, 7.646], [6.47, 1.083, 7.058], [2.162, 2.115, 10.054], [11.174, 7.909, 6.003], [11.526, 0.366, 8.292], [0.55, 5.556, 7.144], [7.211, 5.827, 9.871], [7.838, 4.984, 5.857], [9.574, 8.168, 8.22], [10.231, 9.717, 1.457], [4.106, 2.998, 3.597], [8.885, 10.81, 9.5], [7.152, 7.48, 7.204], [5.336, 10.936, 2.325], [4.41, 8.692, 2.679], [3.713, 10.642, 4.673], [6.907, 1.136, 3.478], [3.344, 4.882, 11.566], [0.477, 5.975, 4.458], [1.254, 10.25, 1.499], [2.535, 3.911, 5.798], [6.4, 9.972, 7.42], [11.612, 1.241, 0.866], [9.747, 2.632, 9.317], [0.335, 4.229, 9.796], [9.94, 8.512, 10.811], [3.241, 7.443, 0.709], [5.47, 4.154, 1.518], [1.243, 3.629, 2.712], [3.838, 9.544, 7.738], [5.611, 8.79, 0.044], [5.553, 8.355, 4.892], [1.234, 10.746, 6.224], [9.555, 0.778, 2.774], [6.572, 10.533, 4.861], [8.992, 2.206, 6.139], [8.894, 3.534, 3.713], [1.924, 1.472, 4.745], [1.436, 8.071, 8.006], [9.899, 5.337, 11.034], [4.912, 11.589, 9.164], [9.555, 5.174, 8.549]], "Te": [[8.519, 4.248, 9.894], [6.233, 7.082, 8.838], [5.056, 11.269, 7.276], [2.8, 6.495, 10.752], [6.204, 4.336, 6.404], [1.527, 0.229, 0.501], [11.114, 5.893, 9.694], [8.085, 1.547, 7.993], [6.404, 5.936, 1.121], [0.624, 2.001, 3.336], [9.343, 7.281, 6.59], [8.164, 11.594, 4.175], [4.034, 9.226, 0.859], [2.207, 9.664, 8.66], [1.193, 7.038, 6.061], [3.526, 2.409, 5.294], [9.58, 0.971, 0.92], [10.331, 9.89, 8.894], [9.975, 8.94, 3.254], [9.714, 3.788, 5.366], [3.675, 2.882, 9.25], [11.297, 0.139, 6.432], [0.024, 9.075, 0.375], [1.857, 10.379, 4.331], [0.056, 2.306, 9.42], [4.558, 6.805, 4.012], [3.598, 3.893, 1.799], [0.543, 5.977, 2.572], [5.73, 1.036, 1.863], [8.101, 8.889, 11.456], [6.327, 11.591, 10.538]]}}, "run_times": ["melt and quench on the learned potential PET-MAD-S 1.6 (with VASP's single points, to correct its pressure), 6 runs (98 to 103 atoms): 7,873 to 8,431 s each on 4 vCPUs (AMD EPYC).", "r²SCAN+rVV10 relaxation in VASP, 6 runs (98 to 103 atoms): 347 to 2,510 s each on 16 vCPUs (AMD EPYC).", "r²SCAN response to a field in VASP, 4 runs (100 to 103 atoms): 617 to 2,359 s each on 16 vCPUs (AMD EPYC, Intel Xeon).", "r²SCAN+rVV10 force constants in VASP, 4 runs (100 to 103 atoms): 470 to 685 s each on 16 vCPUs (AMD EPYC, Intel Xeon).", "r²SCAN+rVV10 elastic constants in VASP, 6 runs (98 to 103 atoms): 628 to 1,438 s each on 16 vCPUs (AMD EPYC, Intel Xeon).", "HSE06 levels in VASP, 4 runs (100 to 103 atoms): 133 to 230 s each on 16 vCPUs (AMD EPYC).", "r²SCAN optical spectrum in VASP, 4 runs (100 to 103 atoms): 493 to 1,076 s each on 16 vCPUs (AMD EPYC)."]}